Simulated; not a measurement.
{"formula": "GaAl3N4", "space_group": "Pm", "property": "lattice thermal conductivity", "of": {"temperature_K": 300}, "method": {"name": "the phonons' Boltzmann equation with three-phonon, four-phonon and isotope scattering, and wave-like tunnelling between branches, on forces from r²SCAN", "program": "The DFT code, phono3py 4.13 and FourPhonon 1.3, with our own scripts for the force constants", "known_error": "In our test of r²SCAN near 300 K on 44 crystals that are bonded in three dimensions, it lay typically 13% above single crystals' measured values and 50% above polycrystals', and one in ten was off by a factor of 2."}, "notes": ["Ga and Al are ordered here on sites with like surroundings, over which a real sample may mix them at random. The conductivity is the ordered model's. Scattering by disorder is left out, so the disordered alloy's may be several times lower, above all where it mixes unlike masses.", "The conductivity is a mean over directions, for the perfect lattice as it is at 0 K, whether or not that survives to this temperature.", "The force constants were fitted to the forces in 178 randomly displaced supercells, with Born charges found by perturbation theory with r²SCAN.", "The strongest bonds set the cubic forces' share, which says little of a loosely held atom.", "The carriers' medians are weighted by the heat that each mode carries, and that of the free path needn't be the product of the other two. These medians follow whichever modes still carry the heat, so more scattering can raise them.", "Branches are counted from the lowest at each wavevector.", "The phonons' mesh has 1,377 wavevectors, and a listed mode's share of the heat is that of all its equivalent wavevectors together. The modes nearest Γ also stand for the longer waves that the mesh misses, so their shares, and those of the lowest frequencies, depend on the mesh.", "The grains' walls are taken to scatter every phonon.", "Wavevectors q are in the reciprocal axes of the conventional cell.", "The remaining notes are on the crystal's structure and ground state.", "The gap in r²SCAN is typically 20 to 30% too narrow, by our tests."], "values": {"conductivity_W_per_m_K": 140, "conductivity_by_axis_W_per_m_K": {"a": 120, "b": 180, "c": 130}, "isotopically_pure_conductivity_W_per_m_K": 150, "conductivity_in_100_nm_grains_W_per_m_K": 42, "lattice_thermal_diffusivity_mm2_per_s": 59, "isochoric_heat_capacity_MJ_per_m3_K": 2.43, "heat_carriers": {"median_free_path_nm": 520, "median_speed_km_per_s": 5.2, "median_lifetime_ps": 92, "percent_of_heat_capacity_that_carries_half_the_heat": 0.92}, "frequency_below_which_heat_is_carried_cm-1": {"50%": 108, "90%": 311}, "percent_of_heat_by_frequency_cm-1": {"0 to 50": 9, "50 to 100": 37, "100 to 150": 23, "150 to 200": 8, "200 to 250": 5, "250 to 300": 6, "300 to 350": 5, "350 to 400": 3, "over 400": 3}, "percent_of_heat_by_branch": {"1": 28, "2": 27, "3": 23, "4": 4, "5": 3, "6": 3, "7 to 24": 12}, "modes_that_carry_the_most_heat": [{"branch": 3, "at": "q = (0, 1/17, 0)", "equivalent_wavevectors": 2, "frequency_cm-1": 63, "speed_km_per_s": 9.7, "lifetime_ps": 400, "percent_of_heat": 3.1}, {"branch": 3, "at": "q = (0, 0, 1/9)", "equivalent_wavevectors": 2, "frequency_cm-1": 67, "speed_km_per_s": 9.6, "lifetime_ps": 330, "percent_of_heat": 2.8}, {"branch": 3, "at": "q = (0, 1/17, 1/9)", "equivalent_wavevectors": 4, "frequency_cm-1": 91, "speed_km_per_s": 9.3, "lifetime_ps": 160, "percent_of_heat": 2.1}, {"branch": 2, "at": "q = (0, 0, 1/9)", "equivalent_wavevectors": 2, "frequency_cm-1": 38, "speed_km_per_s": 5.4, "lifetime_ps": 690, "percent_of_heat": 1.9}, {"branch": 3, "at": "q = (1/9, 1/17, 0)", "equivalent_wavevectors": 4, "frequency_cm-1": 90, "speed_km_per_s": 8.9, "lifetime_ps": 140, "percent_of_heat": 1.9}, {"branch": 2, "at": "q = (0, 1/17, 1/9)", "equivalent_wavevectors": 4, "frequency_cm-1": 52, "speed_km_per_s": 5.5, "lifetime_ps": 400, "percent_of_heat": 1.8}, {"branch": 1, "at": "q = (1/9, 0, 0)", "equivalent_wavevectors": 2, "frequency_cm-1": 39, "speed_km_per_s": 5.2, "lifetime_ps": 620, "percent_of_heat": 1.7}, {"branch": 1, "at": "q = (1/9, 1/17, 0)", "equivalent_wavevectors": 4, "frequency_cm-1": 53, "speed_km_per_s": 5.4, "lifetime_ps": 360, "percent_of_heat": 1.7}], "heat_capacity_weighted_anharmonic_linewidth_percent_of_frequency": 0.25, "cubic_forces_at_classical_thermal_displacements_percent_of_harmonic": 13, "four_phonon_percent_of_heat_carrying_phonons_scattering": 2, "tunnelling_percent_of_conductivity": 0}, "structure": {"cell": {"a": 5.038, "b": 3.125, "c": 5.411, "beta": 90.04}, "sites": [["Ga", "1a", 0, 0, 0], ["Al", "1a", 0.4985, 0, 0.3346], ["Al", "1b", 0.4988, 0.5, 0.8313], ["Al", "1b", 0.9992, 0.5, 0.4989], ["N", "1a", 0.3888, 0, 0.9999], ["N", "1a", 0.8761, 0, 0.3403], ["N", "1b", 0.3768, 0.5, 0.4991], ["N", "1b", 0.8741, 0.5, 0.8255]], "relaxed_in": "r²SCAN", "starting_structure": "a calculated one from the Materials Project"}, "ground_state": {"method": "r²SCAN", "program": "dft", "energy_above_hull_meV_per_atom": 4, "magnetic_order": "none"}, "notes_on_the_results": {"notes": ["The conductivity would be 2% higher without four-phonon scattering, and 2% lower in the relaxation-time approximation.", "Our own correction for the longest sound waves, which phono3py's mesh samples poorly, gives 14% of the conductivity.", "A separate calculation of its harmonic spectrum, by frozen waves, found no imaginary mode at its own wavevectors."]}, "run_times": {"this_property": ["Drawing of randomly displaced supercells: 2 s on 4 vCPUs (AMD EPYC).", "r²SCAN single point, 180 runs: from 4 s (24 atoms, 2×2×2 k-mesh) to 15 s (40 atoms, 12 k-points) on 4 vCPUs (AMD EPYC), summing to 24 min.", "r²SCAN single point, 2 runs (40 atoms, 3×3×3 k-mesh): 8 to 11 s each on 16 vCPUs.", "r²SCAN DFPT permittivity and Born charges with their ground state (8 atoms, 108 k-points, 108-point k-mesh for the density and further k-points of its own for the field's response): 5 s on 16 vCPUs (AMD EPYC).", "phono3py and FourPhonon, phonon Boltzmann transport with three-phonon scattering and randomly sampled four-phonon processes, after a fit of force constants to given forces (8 atoms, 1,377 three-phonon q-points): 7.3 min on 16 vCPUs (Intel Xeon).", "Together these used 3.6 vCPU-hours."]}}